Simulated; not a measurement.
{"formula": "Fe3O4F2", "space_group": "C2/m", "property": "effective masses", "method": {"name": "r²SCAN+U without spin–orbit coupling or phonons, as the bare bands' conductivity masses, averaged over each edge's carriers at 300 K", "program": "The DFT code and BoltzTraP2 26.3.1", "known_error": "We have no test on magnets, whose masses depend strongly on the functional and the U."}, "notes": ["A carrier's mass is the harmonic mean over directions.", "The distance to the next band is the least at one k-point, among the states within 0.1 eV of the edge.", "A density-of-states mass is that of one band with both spins which would hold as many carriers.", "The moments are held in their order, which a real crystal may have lost at 300 K. Another order, even of nearly the same energy, can halve or double a heavy mass.", "These masses can depend strongly on the U, and with the same U two codes differed by a quarter in one of our tests. Real carriers in such a crystal may hop as small polarons, which are left out.", "Coordinates of k are in the reciprocal axes of the conventional cell.", "The remaining notes are on the crystal's structure and ground state.", "In our tests on oxides, the gap in r²SCAN with a U missed measured ones by 0.5 eV on average, and was about as often too wide as too narrow.", "r²SCAN+U can choose the wrong magnetic order, or give one to a crystal that really has none."], "caution": "Some of these results are doubtful; see the notes after them.", "values": {"electron_mass_mₑ": 0.96, "electron_masses_by_direction_mₑ": {"at 3° from [101]": 0.63, "along b": 0.84, "at 11° from [10−1]": 2.8}, "electron_density_of_states_mass_mₑ": 1.1, "effective_density_of_conduction_states_at_300_K_per_cm3": 3.1e+19, "conduction_bottom_at": "zone-boundary point k = (1, 0, 0)", "distance_to_the_next_conduction_band_of_its_spin_eV": 1.27, "distance_to_the_conduction_bottom_of_the_other_spin_eV": 0.05, "hole_mass_mₑ": 1.2, "hole_masses_by_direction_mₑ": {"along b": 0.66, "at 6° from a": 1.4, "at 6° from the normal to the ab plane": 5.5}, "hole_density_of_states_mass_mₑ": 1.7, "effective_density_of_valence_states_at_300_K_per_cm3": 5.4e+19, "valence_top_at": "zone-boundary point k = (0.5, 0.5, −0.5)", "distance_to_the_next_valence_band_of_its_spin_eV": 0.42, "distance_to_the_valence_top_of_the_other_spin_eV": 0.11}, "structure": {"cell": {"a": 9.168, "b": 6.27, "c": 7.379, "beta": 115.63}, "sites": [["Fe", "2a", 0, 0, 0], ["Fe", "2c", 0, 0, 0.5], ["Fe", "4i", 0.3179, 0, 0.3403], ["Fe", "4i", 0.3336, 0, 0.8297], ["O", "4g", 0, 0.2954, 0], ["O", "4i", 0.0952, 0, 0.2782], ["O", "8j", 0.1627, 0.1946, 0.6551], ["F", "4i", 0.2397, 0, 0.0355], ["F", "4i", 0.4421, 0, 0.6383]], "relaxed_in": "r²SCAN+U (U = 2.5 eV on Fe)", "starting_structure": "a calculated one from the Materials Project"}, "ground_state": {"method": "r²SCAN+U", "program": "dft", "energy_above_hull_meV_per_atom": 97, "magnetic_order": "ferrimagnetic"}, "notes_on_the_results": {"notes": ["The gap of these bands, 0.32 eV, is well under HSE06's, 1.27, but HSE06 can overstate the gaps of such compounds, so either may be the nearer.", "The real crystal may be a metal, without these band edges.", "The remaining notes are on the crystal's structure and ground state.", "Another structure of this formula, one from the Materials Project in space group Pnnm, lies 20 meV per atom below the crystal."]}, "run_times": {"this_property": ["r²SCAN+U single point with band energies, 5 runs (18 atoms, 192 k-points, spin-polarised): from 20 s (bands at 78 k-points) to 51 s (bands at 320 k-points) on 16 vCPUs (AMD EPYC), summing to 3.3 min.", "BoltzTraP2, band interpolation and Boltzmann transport (18 atoms, 5 bands, 576 irreducible k-points): 7 s on 4 vCPUs (Intel Xeon).", "Together these used 53 vCPU-minutes."]}}